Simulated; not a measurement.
{"formula": "C17H12ClNO5", "space_group": "P-1", "property": "orbital make-up of the electronic states", "method": {"name": "r²SCAN+rVV10, with Löwdin's projections of the states", "program": "our DFT code", "known_error": "In our tests on 61 crystals, our DFT code and VASP agreed within 0.05 eV on a centre and 1 point on a share nine times in ten, but another choice of orbitals often changes a share by 10 to 60% of itself, and typically moves a centre by 0.1 eV, or by 0.3 for an early metal's d and 0.7 for a metal's p."}, "notes": ["Our DFT code projects the states on free atoms' orbitals, made orthogonal by Löwdin's method, and our own script averages over energy, so counts and shares are approximate.", "A shell's centre is the mean energy of the middle 80% of its filled states, over all its element's atoms, and its marks are the means around their 10% and 90% points. Its count includes its share of the bonds, so a formally empty shell has one too.", "Energies are from the valence-band top, and states are counted down to −12 eV. A shell may have gaps between its marks, so its centre is a mean and needn't be a level. Weight in a distant band can pull a mark far out, and the centre too.", "The shares of the highest filled and the lowest empty state are means over any states that are degenerate with them. Those within 0.3 eV can differ, since a flatter band nearby can outweigh that state.", "The rest of the states lies in shells that aren't named, such as most elements' outer s, or in no orbital, as between the atoms.", "The remaining notes are on the crystal's structure and ground state.", "In a crystal of molecules, the gap in r²SCAN+rVV10 was typically 35 to 45% narrower than by G₀W₀ in our tests."], "caution": "Some of these results are doubtful; see the notes after them.", "structure": {"cell": {"a": 6.871, "b": 9.658, "c": 11.924, "alpha": 111.46, "beta": 95.31, "gamma": 96.6}, "sites": [["C", "2i", 0.0037, 0.292, 0.1452], ["C", "2i", 0.0346, 0.6693, 0.4385], ["C", "2i", 0.0414, 0.3044, 0.3607], ["C", "2i", 0.0919, 0.6873, 0.5566], ["C", "2i", 0.1226, 0.1676, 0.0906], ["C", "2i", 0.1688, 0.3367, 0.5954], ["C", "2i", 0.2216, 0.7736, 0.1735], ["C", "2i", 0.2372, 0.3578, 0.7225], ["C", "2i", 0.2426, 0.314, 0.3936], ["C", "2i", 0.2663, 0.7119, 0.7314], ["C", "2i", 0.2632, 0.6293, 0.1127], ["C", "2i", 0.3031, 0.3282, 0.5124], ["C", "2i", 0.3208, 0.085, 0.9336], ["C", "2i", 0.3565, 0.8786, 0.2691], ["C", "2i", 0.4383, 0.5892, 0.1491], ["C", "2i", 0.4262, 0.3084, 0.7526], ["C", "2i", 0.469, 0.1633, 0.6948], ["H", "2i", 0.0935, 0.4013, 0.1649], ["H", "2i", 0.1233, 0.7193, 0.9215], ["H", "2i", 0.1376, 0.6624, 0.3737], ["H", "2i", 0.0854, 0.8062, 0.1456], ["H", "2i", 0.1612, 0.5481, 0.036], ["H", "2i", 0.2491, 0.0392, 0.8393], ["H", "2i", 0.3474, 0.3082, 0.3301], ["H", "2i", 0.3291, 0.993, 0.3132], ["H", "2i", 0.3262, -0.0038, 0.9688], ["H", "2i", 0.4589, 0.3342, 0.5417], ["H", "2i", 0.4688, 0.1448, 0.9419], ["H", "2i", 0.4732, 0.4773, 0.103], ["O", "2i", 0.1371, 0.0634, 0.1221], ["O", "2i", 0.1438, 0.4188, 0.8045], ["O", "2i", 0.2065, 0.1936, 0.0026], ["O", "2i", 0.2797, 0.6982, 0.6131], ["O", "2i", 0.4076, 0.7217, 0.8034], ["N", "2i", 0.0704, 0.7117, 0.7469], ["Cl", "2i", 0.2927, 0.0247, 0.5845]], "relaxed_in": "r²SCAN+rVV10", "starting_structure": "a measured one from the Crystallography Open Database"}, "values": {"filled_shells": {"C 2p": {"electrons_per_atom": 2.6, "centre_eV": -5.18, "lower_mark_eV": -9.6, "upper_mark_eV": -1.1}, "H 1s": {"electrons_per_atom": 0.7, "centre_eV": -5.61, "lower_mark_eV": -9.6, "upper_mark_eV": -3.0}, "O 2p": {"electrons_per_atom": 4.4, "centre_eV": -4.09, "lower_mark_eV": -8.0, "upper_mark_eV": -1.0}, "N 2p": {"electrons_per_atom": 3.2, "centre_eV": -6.04, "lower_mark_eV": -11.1, "upper_mark_eV": -1.1}, "Cl 3p": {"electrons_per_atom": 5.1, "centre_eV": -3.1, "lower_mark_eV": -6.4, "upper_mark_eV": -1.2}}, "shares_within_0.3_eV_of_the_valence_band_top_percent": {"C 2p": 58, "O 2p": 24, "N 2p": 13, "Cl 3p": 3, "H 1s": 1, "the rest": 2}, "shares_within_0.3_eV_of_the_conduction_band_bottom_percent": {"C 2p": 73, "O 2p": 21, "N 2p": 1, "Cl 3p": 1, "the rest": 4}, "shares_of_the_highest_filled_state_percent": {"C 2p": 59, "O 2p": 21, "N 2p": 13, "Cl 3p": 4, "H 1s": 1, "the rest": 2}, "shares_of_the_lowest_empty_state_percent": {"C 2p": 73, "O 2p": 21, "N 2p": 1, "H 1s": 1, "the rest": 4}}, "ground_state": {"method": "r²SCAN+rVV10", "program": "our DFT code", "energy_above_hull_meV_per_atom": 265, "magnetic_order": "none"}, "notes_on_the_results": {"notes": ["What a shell has below the lowest energy that is counted, as in the 2s bands of N, O and F, is left out, so its count can be short. That limit may run through a band here, so the marks and centres of N 2p may depend on it.", "The remaining notes are on the crystal's structure and ground state.", "Its volume ends 8% smaller than in the measured structure from which it began. The calculation leaves out thermal and zero-point expansion."]}, "run_times": {"this_property": ["Our DFT code, r²SCAN+rVV10 single point with density of states (72 atoms, 36 k-points, 280-point k-mesh for the density of states): 2.5 min on 16 vCPUs (AMD EPYC)."]}}